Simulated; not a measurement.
{"series": "surface segregation, as the dopant changes (its sublattice: Si sites; crystal: 4H-SiC; face: (000-1); cover: H)", "what_changes": "the dopant", "about": "These values are gathered from the members' own records, and the series may have further members that aren't given here. A pair of members is compared in the methods that have both. The methods disagree on it if two put it in opposite orders, each by more than any stated margin, and it's otherwise too close to tell if one is within that margin. Signs are counted likewise. A percentage is null where the mean size is within the margin. Agreement between methods doesn't show that they're right.", "quantities": [{"quantity": "the segregation energy from a deep layer to the lowest site in the outermost layer of the atoms that it replaces, with any cover left in place, in eV", "methods_and_checks": ["Plane-wave PAW DFT on slabs in the DFT code, with no zero-point terms. The structures were relaxed with r²SCAN+rVV10, and any other method is a single point on those. This sort of step missed our check against measurements. Against 6 measured segregation enthalpies on Si(001) and Ge(001), r²SCAN+rVV10 was off by 0.29 eV on average (53% of their mean size), and too low in 4. On the same structures the error was 0.30 eV (53%) in HSE06-D3(BJ), 0.26 eV (47%) in rev-vdW-DF2, 0.28 eV (51%) in RPBE. Of 9 differences over 0.3 eV between those cases, r²SCAN+rVV10 had the right sign in 8, and was off by 0.39 eV (72%) on average. The references are all one laboratory's, from growth that may not have reached equilibrium, and no compound was checked. RPBE has no dispersion term, so can put a state that dispersion binds, as it does a large adsorbed molecule, far too high. The methods' agreement is therefore also counted without it. "], "members": [{"member": "Al", "r²SCAN+rVV10": 0.18, "HSE06-D3(BJ)": 0.18, "rev-vdW-DF2": 0.17, "RPBE": 0.19}, {"member": "B", "r²SCAN+rVV10": -0.34, "HSE06-D3(BJ)": -0.44, "rev-vdW-DF2": -0.35, "RPBE": -0.34}, {"member": "P", "note": "The program warned of one of its states in HSE06-D3(BJ), rev-vdW-DF2 and RPBE.", "r²SCAN+rVV10": 0.19, "HSE06-D3(BJ)": 0.16, "rev-vdW-DF2": 0.14, "RPBE": 0.14}], "agreement": {"margin": 0.03, "all methods but RPBE": {"on_each_member's_sign": {"agree": 3, "disagree": 0}, "on_each_pair's_order": {"agree": 2, "disagree": 0, "too_close_to_tell": 1}}, "all methods": {"on_each_member's_sign": {"agree": 3, "disagree": 0}, "on_each_pair's_order": {"agree": 2, "disagree": 0, "too_close_to_tell": 1}}, "HSE06-D3(BJ) against r²SCAN+rVV10": {"on_each_member's_sign": {"agree": 3, "disagree": 0}, "on_each_pair's_order": {"agree": 2, "disagree": 0, "too_close_to_tell": 1}, "mean_difference": -0.0433, "mean_absolute_difference_as_percent_of_the_mean_size": 18.3, "mean_absolute_difference_in_changes_between_members_as_percent_of_their_mean_size": 18.9}, "rev-vdW-DF2 against r²SCAN+rVV10": {"on_each_member's_sign": {"agree": 3, "disagree": 0}, "on_each_pair's_order": {"agree": 2, "disagree": 0, "too_close_to_tell": 1}, "mean_difference": -0.0233, "mean_absolute_difference_as_percent_of_the_mean_size": 9.9, "mean_absolute_difference_in_changes_between_members_as_percent_of_their_mean_size": 7.5}, "RPBE against r²SCAN+rVV10": {"on_each_member's_sign": {"agree": 3, "disagree": 0}, "on_each_pair's_order": {"agree": 2, "disagree": 0, "too_close_to_tell": 1}, "mean_difference": -0.0133, "mean_absolute_difference_as_percent_of_the_mean_size": 8.5, "mean_absolute_difference_in_changes_between_members_as_percent_of_their_mean_size": 11.3}}}, {"quantity": "the segregation energy from a deep layer to the lowest site in the second outermost layer of the atoms that it replaces, with any cover left in place, in eV", "methods_and_checks": ["Plane-wave PAW DFT on slabs in the DFT code, with no zero-point terms. The structures were relaxed with r²SCAN+rVV10, and any other method is a single point on those. This sort of step missed our check against measurements. Against 6 measured segregation enthalpies on Si(001) and Ge(001), r²SCAN+rVV10 was off by 0.29 eV on average (53% of their mean size), and too low in 4. On the same structures the error was 0.30 eV (53%) in HSE06-D3(BJ), 0.26 eV (47%) in rev-vdW-DF2, 0.28 eV (51%) in RPBE. Of 9 differences over 0.3 eV between those cases, r²SCAN+rVV10 had the right sign in 8, and was off by 0.39 eV (72%) on average. The references are all one laboratory's, from growth that may not have reached equilibrium, and no compound was checked. RPBE has no dispersion term, so can put a state that dispersion binds, as it does a large adsorbed molecule, far too high. The methods' agreement is therefore also counted without it. "], "members": [{"member": "Al", "r²SCAN+rVV10": -0.03, "HSE06-D3(BJ)": -0.03, "rev-vdW-DF2": -0.02, "RPBE": -0.02}, {"member": "B", "r²SCAN+rVV10": -0.01, "HSE06-D3(BJ)": -0.02, "rev-vdW-DF2": -0.01, "RPBE": -0.01}, {"member": "P", "note": "The program warned of one of its states in HSE06-D3(BJ).", "r²SCAN+rVV10": 0.03, "HSE06-D3(BJ)": 0.01, "rev-vdW-DF2": 0.02, "RPBE": 0.03}], "agreement": {"margin": 0.03, "all methods but RPBE": {"on_each_member's_sign": {"agree": 0, "disagree": 0, "too_close_to_tell": 3}, "on_each_pair's_order": {"agree": 1, "disagree": 0, "too_close_to_tell": 2}}, "all methods": {"on_each_member's_sign": {"agree": 0, "disagree": 0, "too_close_to_tell": 3}, "on_each_pair's_order": {"agree": 1, "disagree": 0, "too_close_to_tell": 2}}, "HSE06-D3(BJ) against r²SCAN+rVV10": {"on_each_member's_sign": {"agree": 0, "disagree": 0, "too_close_to_tell": 3}, "on_each_pair's_order": {"agree": 1, "disagree": 0, "too_close_to_tell": 2}, "mean_difference": -0.01, "mean_absolute_difference_as_percent_of_the_mean_size": null, "mean_absolute_difference_in_changes_between_members_as_percent_of_their_mean_size": 33.3}, "rev-vdW-DF2 against r²SCAN+rVV10": {"on_each_member's_sign": {"agree": 0, "disagree": 0, "too_close_to_tell": 3}, "on_each_pair's_order": {"agree": 1, "disagree": 0, "too_close_to_tell": 2}, "mean_difference": 0.0, "mean_absolute_difference_as_percent_of_the_mean_size": null, "mean_absolute_difference_in_changes_between_members_as_percent_of_their_mean_size": 33.3}, "RPBE against r²SCAN+rVV10": {"on_each_member's_sign": {"agree": 0, "disagree": 0, "too_close_to_tell": 3}, "on_each_pair's_order": {"agree": 2, "disagree": 0, "too_close_to_tell": 1}, "mean_difference": 0.00333, "mean_absolute_difference_as_percent_of_the_mean_size": null, "mean_absolute_difference_in_changes_between_members_as_percent_of_their_mean_size": 16.7}}}]}